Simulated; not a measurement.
{"pair": "S–Ta", "atomic_numbers": [16, 73], "series": ["Short-range repulsion between S and another atom", "Short-range repulsion between Ta and another atom"], "about": "The energy of two neutral atoms as they're pushed together, over that of the separate atoms in the same method. It sets how an ion scatters and slows in plasma etching, sputtering and implantation. Each value is that of the lowest electronic state found with the nuclei at rest. A real collision can be too fast to stay in that state, and can eject electrons, and in a solid the neighbours change the last few eV.", "method": "All-electron calculations in PySCF, spin-unrestricted, with scalar relativity (spin-free X2C), Gaussian nuclei, density fitting and no spin–orbit coupling. The basis is Dyall's uncontracted all-electron triple-zeta one, to which we added even-tempered diffuse functions, and d and f functions in its gaps. It has no counterpoise correction. Of the functionals, r²SCAN is the main one, and only ωB97M-V has a term for dispersion.", "search": "At each distance r²SCAN searched the spins and the numbers of filled σ, π, δ and φ orbitals, in the like double-zeta basis, with real orbitals and the symmetry C2v. It moved one electron at a time, tried the neighbouring distances' configurations and orbitals, and tried opposite spins on the two atoms. The other methods ranked up to twelve of its configurations within 2 eV of its lowest, in that basis. Its own lowest few and each of theirs were then run in the triple-zeta basis, where each method gives its lowest. They all start from r²SCAN's orbitals, so they can miss a state that it puts higher or lacks, as where Hartree–Fock would part the two spins further, or slide into another of the same symmetry. No solution's stability was tested, so one may be a saddle point, and too high. For each free atom, up to eight within 2 eV were run in every method. A d-block atom was also run from every high-spin filling of its s and d orbitals, and of their hybrids. Under about 100 eV, Hartree–Fock then made a like search of its own for the pair, and gives the lower of its two results. MP2 and CCSD(T) weren't run on that search's states.", "correlated_methods": "CCSD(T) is unrestricted MP2 in the triple-zeta basis, plus the difference between CCSD(T) and MP2 in the double-zeta one, without its highest empty orbitals. For the pair it's the lowest over the configurations that are lowest in r²SCAN, ωB97M-V or MP2. A run with an amplitude over 0.6 has broken down, and isn't counted, for the pair or for an atom. CCSD(T) also needs the same Hartree–Fock determinant in both bases. So under 100 eV it isn't given where a jump in the difference between their MP2 correlation energies suggests otherwise, as at about 0.2% of points. MP2 and CCSD(T) correlate the outer 33 of the 89 electrons, and are given only at distances where a gap still lies between those and the rest. In MP2 tests of four heavy pairs that freeze shallow shells, that raised the repulsion by up to 4% at 20 to 110 eV, and by up to 16% at a few eV.", "formulas": "ZBL, Kr–C and Molière aren't calculations of this pair. They're the general screened Coulomb formulas that simulators of sputtering and implantation use, with the last two on Firsov's screening length, as in SDTrimSP's manual (Mutzke et al., report IPP 2019-02).", "numerical_checks": "A sample of 89 pairs was searched again, about twice as widely. Atoms with open d shells are the hardest to search, and there is one such atom in 39 of those pairs, and two in 14. Of the sample's 1845 distances, the second search was over 0.05 eV lower at 5 (at worst by 0.08 eV, for Mg–La at 2.2 Å, or 4% of its energy of 2.11 eV), and the first at 4 (at worst by 0.12 eV, for Br–Zr at 2 Å, or 7.1% of its energy of -1.67 eV). At 24 test geometries of 12 pairs, a much finer grid, exact integrals on the same density, and dropping fewer nearly dependent functions each moved r²SCAN's repulsion by at most 0.004 eV, and at most 0.7%.", "lab_check": "This sort of pair hasn't been checked against measurements, which we have only for pairs of noble gases. Pairs of noble gases missed our check against 26 curves of 14 pairs, which were fitted to the scattering of fast beams between 1954 and 1974, and mostly come from one review (Leonas, Sov. Phys. Usp. 15, 266 (1973)). At the middles of those curves, from 0.4 to 78 eV, r²SCAN's closest approach is off by a mean 5.4% (the mark was 5%, the signed mean is +3.7% and the worst 13%), CCSD(T)'s by 5.4% and the ZBL formula's by 9.7%. In its changes between pairs, of a mean 0.61 Å, r²SCAN is off by 21% (the mark was a third), with the right sign in 219 of the 222 over 0.1 Å.", "doubts": ["All the methods lack spin–orbit coupling, which is strong in Ta. In rough tests of six pairs with W, Pt, Pb or Bi (smeared r²SCAN without spin, in the double-zeta basis), it raised the repulsion by 8 to 48% at 2 to 5 eV, and moved it by up to 5% near 35 eV, and by at most 0.6% over 200 eV. So the last few eV are probably too low, and the free atom's spin needn't be the real one's.", "Some of these results are doubtful; see the notes after them."], "free_atoms_in_r²SCAN": {"S": {"spin": 2, "highest_filled_level_eV": -6.39}, "Ta": {"spin": 3, "highest_filled_level_eV": -4.72}}, "energies_eV": [{"distance_Å": 0.25, "r²SCAN": 10790.6, "LDA": 10774.4, "PBE0": 10786.7, "ωB97M-V": 10790.9, "Hartree–Fock": 10791.0, "ZBL": 11651.7, "Kr–C": 10947.5, "Molière": 11088.1}, {"distance_Å": 0.3, "r²SCAN": 6862.5, "LDA": 6848.8, "PBE0": 6860.2, "ωB97M-V": 6863.7, "Hartree–Fock": 6866.7, "ZBL": 7510.4, "Kr–C": 7058.6, "Molière": 7442.4}, {"distance_Å": 0.35, "r²SCAN": 4586.0, "LDA": 4573.9, "PBE0": 4584.2, "ωB97M-V": 4587.3, "Hartree–Fock": 4590.8, "ZBL": 5056.3, "Kr–C": 4742.8, "Molière": 5224.6}, {"distance_Å": 0.4, "r²SCAN": 3179.6, "LDA": 3168.9, "PBE0": 3178.2, "ωB97M-V": 3181.2, "Hartree–Fock": 3185.0, "ZBL": 3521.7, "Kr–C": 3289.5, "Molière": 3783.6}, {"distance_Å": 0.45, "r²SCAN": 2248.0, "LDA": 2238.8, "PBE0": 2246.8, "ωB97M-V": 2249.4, "Hartree–Fock": 2252.7, "MP2": 2249.7, "CCSD(T)": 2251.1, "ZBL": 2520.7, "Kr–C": 2340.6, "Molière": 2801.6}, {"distance_Å": 0.5, "r²SCAN": 1610.7, "LDA": 1602.9, "PBE0": 1609.8, "ωB97M-V": 1612.0, "Hartree–Fock": 1614.4, "MP2": 1610.8, "CCSD(T)": 1612.3, "ZBL": 1844.7, "Kr–C": 1701.2, "Molière": 2108.7}, {"distance_Å": 0.6, "r²SCAN": 876.6, "LDA": 870.6, "PBE0": 876.3, "ωB97M-V": 877.8, "Hartree–Fock": 880.5, "MP2": 875.5, "CCSD(T)": 877.3, "ZBL": 1040.8, "Kr–C": 945.7, "Molière": 1236.7}, {"distance_Å": 0.7, "r²SCAN": 515.7, "LDA": 510.6, "PBE0": 515.8, "ωB97M-V": 517.0, "Hartree–Fock": 520.9, "MP2": 514.6, "CCSD(T)": 516.7, "ZBL": 618.9, "Kr–C": 554.2, "Molière": 748.7}, {"distance_Å": 0.8, "r²SCAN": 317.2, "LDA": 312.6, "PBE0": 317.5, "ωB97M-V": 318.5, "Hartree–Fock": 323.5, "MP2": 316.3, "CCSD(T)": 318.5, "ZBL": 382.5, "Kr–C": 337.6, "Molière": 463.3}, {"distance_Å": 0.9, "r²SCAN": 197.2, "LDA": 193.1, "PBE0": 197.5, "ωB97M-V": 198.3, "Hartree–Fock": 203.9, "MP2": 196.1, "CCSD(T)": 198.4, "ZBL": 243.7, "Kr–C": 211.7, "Molière": 291.4}, {"distance_Å": 1.0, "r²SCAN": 123.4, "LDA": 120.0, "PBE0": 123.9, "ωB97M-V": 124.6, "Hartree–Fock": 129.6, "MP2": 122.4, "CCSD(T)": 124.5, "ZBL": 159.2, "Kr–C": 135.7, "Molière": 185.6}, {"distance_Å": 1.1, "r²SCAN": 78.06, "LDA": 75.1, "PBE0": 78.48, "ωB97M-V": 79.05, "Hartree–Fock": 83.36, "MP2": 77.15, "CCSD(T)": 78.95, "ZBL": 106.3, "Kr–C": 88.37, "Molière": 119.4}, {"distance_Å": 1.2, "r²SCAN": 49.4, "LDA": 46.82, "PBE0": 49.68, "ωB97M-V": 50.19, "Hartree–Fock": 54.04, "MP2": 48.69, "CCSD(T)": 50.11, "ZBL": 72.28, "Kr–C": 58.29, "Molière": 77.46}, {"distance_Å": 1.3, "r²SCAN": 30.64, "LDA": 28.42, "PBE0": 31.0, "ωB97M-V": 31.37, "Hartree–Fock": 35.31, "MP2": 30.29, "CCSD(T)": 31.4, "ZBL": 50.02, "Kr–C": 38.83, "Molière": 50.6}, {"distance_Å": 1.4, "r²SCAN": 17.37, "LDA": 15.3, "PBE0": 17.64, "ωB97M-V": 17.96, "Hartree–Fock": 21.89, "MP2": 16.78, "CCSD(T)": 17.97, "ZBL": 35.17, "Kr–C": 26.07, "Molière": 33.25}, {"distance_Å": 1.5, "r²SCAN": 8.503, "LDA": 6.603, "PBE0": 8.731, "ωB97M-V": 9.025, "Hartree–Fock": 12.72, "MP2": 7.955, "CCSD(T)": 9.026, "ZBL": 25.08, "Kr–C": 17.62, "Molière": 21.97}, {"distance_Å": 1.6, "r²SCAN": 2.603, "LDA": 0.859, "PBE0": 2.815, "ωB97M-V": 3.078, "Hartree–Fock": 6.552, "MP2": 2.142, "CCSD(T)": 3.064, "ZBL": 18.13, "Kr–C": 11.97, "Molière": 14.57}, {"distance_Å": 1.8, "r²SCAN": -3.66, "LDA": -5.124, "PBE0": -3.425, "ωB97M-V": -3.215, "Hartree–Fock": -0.213, "MP2": -3.872, "CCSD(T)": -3.309, "ZBL": 9.809, "Kr–C": 5.597, "Molière": 6.489}, {"distance_Å": 2.0, "r²SCAN": -5.753, "LDA": -6.998, "PBE0": -5.467, "ωB97M-V": -5.263, "Hartree–Fock": -2.76, "MP2": -5.663, "CCSD(T)": -5.457, "ZBL": 5.52, "Kr–C": 2.652, "Molière": 2.925}], "closest_approach": {"about": "The turning point of a head-on collision with that energy in the centre-of-mass frame, by interpolating each method's energies.", "values": [{"energy_eV": 1, "distance_Å": {"r²SCAN": 1.637, "LDA": 1.597, "PBE0": 1.642, "ωB97M-V": 1.648, "Hartree–Fock": 1.746, "MP2": 1.626, "CCSD(T)": 1.647, "ZBL": 2.659, "Kr–C": 2.265, "Molière": 2.273}, "formulas'_errors_in_%_of_r²SCAN's_distance": {"ZBL": 62.5, "Kr–C": 38.4, "Molière": 38.9}, "of_the_methods_but_Hartree–Fock": {"spread_in_%_of_r²SCAN's_distance": 3.1, "against_ZBL": "all stop the atoms closer together"}}, {"energy_eV": 3, "distance_Å": {"r²SCAN": 1.592, "LDA": 1.557, "PBE0": 1.596, "ωB97M-V": 1.602, "Hartree–Fock": 1.682, "MP2": 1.582, "CCSD(T)": 1.601, "ZBL": 2.225, "Kr–C": 1.967, "Molière": 1.994}, "formulas'_errors_in_%_of_r²SCAN's_distance": {"ZBL": 39.8, "Kr–C": 23.6, "Molière": 25.3}, "of_the_methods_but_Hartree–Fock": {"spread_in_%_of_r²SCAN's_distance": 2.8, "against_ZBL": "all stop the atoms closer together"}}, {"energy_eV": 10, "distance_Å": {"r²SCAN": 1.48, "LDA": 1.456, "PBE0": 1.483, "ωB97M-V": 1.487, "Hartree–Fock": 1.539, "MP2": 1.473, "CCSD(T)": 1.487, "ZBL": 1.794, "Kr–C": 1.647, "Molière": 1.693}, "formulas'_errors_in_%_of_r²SCAN's_distance": {"ZBL": 21.2, "Kr–C": 11.3, "Molière": 14.4}, "of_the_methods_but_Hartree–Fock": {"spread_in_%_of_r²SCAN's_distance": 2.1, "against_ZBL": "all stop the atoms closer together"}}, {"energy_eV": 30, "distance_Å": {"r²SCAN": 1.304, "LDA": 1.29, "PBE0": 1.306, "ωB97M-V": 1.309, "Hartree–Fock": 1.335, "MP2": 1.302, "CCSD(T)": 1.309, "ZBL": 1.447, "Kr–C": 1.365, "Molière": 1.425}, "formulas'_errors_in_%_of_r²SCAN's_distance": {"ZBL": 10.9, "Kr–C": 4.6, "Molière": 9.3}, "of_the_methods_but_Hartree–Fock": {"spread_in_%_of_r²SCAN's_distance": 1.5, "against_ZBL": "all stop the atoms closer together"}}, {"energy_eV": 100, "distance_Å": {"r²SCAN": 1.046, "LDA": 1.039, "PBE0": 1.047, "ωB97M-V": 1.048, "Hartree–Fock": 1.058, "MP2": 1.044, "CCSD(T)": 1.048, "ZBL": 1.115, "Kr–C": 1.071, "Molière": 1.141}, "formulas'_errors_in_%_of_r²SCAN's_distance": {"ZBL": 6.7, "Kr–C": 2.4, "Molière": 9.1}, "of_the_methods_but_Hartree–Fock": {"spread_in_%_of_r²SCAN's_distance": 0.9, "against_ZBL": "all stop the atoms closer together"}}, {"energy_eV": 300, "distance_Å": {"r²SCAN": 0.812, "LDA": 0.809, "PBE0": 0.812, "ωB97M-V": 0.813, "Hartree–Fock": 0.816, "MP2": 0.811, "CCSD(T)": 0.813, "ZBL": 0.853, "Kr–C": 0.825, "Molière": 0.894}, "formulas'_errors_in_%_of_r²SCAN's_distance": {"ZBL": 5.1, "Kr–C": 1.6, "Molière": 10.1}, "of_the_methods_but_Hartree–Fock": {"spread_in_%_of_r²SCAN's_distance": 0.5, "against_ZBL": "all stop the atoms closer together"}}, {"energy_eV": 1000, "distance_Å": {"r²SCAN": 0.577, "LDA": 0.576, "PBE0": 0.577, "ωB97M-V": 0.577, "Hartree–Fock": 0.578, "MP2": 0.577, "CCSD(T)": 0.577, "ZBL": 0.607, "Kr–C": 0.59, "Molière": 0.642}, "formulas'_errors_in_%_of_r²SCAN's_distance": {"ZBL": 5.2, "Kr–C": 2.2, "Molière": 11.2}, "of_the_methods_but_Hartree–Fock": {"spread_in_%_of_r²SCAN's_distance": 0.2, "against_ZBL": "all stop the atoms closer together"}}, {"energy_eV": 3000, "distance_Å": {"r²SCAN": 0.4082, "LDA": 0.4077, "PBE0": 0.4082, "ωB97M-V": 0.4083, "Hartree–Fock": 0.4085, "ZBL": 0.4235, "Kr–C": 0.4132, "Molière": 0.4383}, "formulas'_errors_in_%_of_r²SCAN's_distance": {"ZBL": 3.7, "Kr–C": 1.2, "Molière": 7.4}, "of_the_methods_but_Hartree–Fock": {"spread_in_%_of_r²SCAN's_distance": 0.1, "against_ZBL": "all stop the atoms closer together"}}]}, "momentum_transfer_cross_section": {"about": "The classical scattering integral of 1 − cos θ over the impact area, at that energy in the centre-of-mass frame, by our own quadrature. A calculated curve counts only where it's positive, so the pair's attraction is left out. The nuclear stopping is the energy that the moving atom loses to one at rest, integrated over the impact area, and so is that area times half its loss in a head-on collision. It's for the elements' mean masses, and leaves out electronic stopping.", "values": [{"energy_eV": 100, "area_Å²": {"r²SCAN": 4.03, "LDA": 3.96, "PBE0": 4.03, "ωB97M-V": 4.05, "Hartree–Fock": 4.14, "MP2": 4.01, "CCSD(T)": 4.04, "ZBL": 4.57, "Kr–C": 4.19, "Molière": 4.68}, "formulas'_errors_in_%_of_r²SCAN's_area": {"ZBL": 13.6, "Kr–C": 4.0, "Molière": 16.4}, "nuclear_stopping": {"S on Ta": {"energy_in_the_laboratory_eV": 118, "eV_Å²": {"r²SCAN": 121.0, "ZBL": 138.0}}, "Ta on S": {"energy_in_the_laboratory_eV": 664, "eV_Å²": {"r²SCAN": 684.0, "ZBL": 777.0}}}}, {"energy_eV": 300, "area_Å²": {"r²SCAN": 2.5, "LDA": 2.47, "PBE0": 2.5, "ωB97M-V": 2.5, "Hartree–Fock": 2.53, "MP2": 2.49, "CCSD(T)": 2.5, "ZBL": 2.75, "Kr–C": 2.56, "Molière": 2.97}, "formulas'_errors_in_%_of_r²SCAN's_area": {"ZBL": 10.0, "Kr–C": 2.6, "Molière": 19.0}, "nuclear_stopping": {"S on Ta": {"energy_in_the_laboratory_eV": 353, "eV_Å²": {"r²SCAN": 226.0, "ZBL": 248.0}}, "Ta on S": {"energy_in_the_laboratory_eV": 1993, "eV_Å²": {"r²SCAN": 1270.0, "ZBL": 1400.0}}}}, {"energy_eV": 1000, "area_Å²": {"r²SCAN": 1.32, "LDA": 1.31, "PBE0": 1.32, "ωB97M-V": 1.32, "Hartree–Fock": 1.32, "MP2": 1.31, "CCSD(T)": 1.32, "ZBL": 1.45, "Kr–C": 1.36, "Molière": 1.62}, "formulas'_errors_in_%_of_r²SCAN's_area": {"ZBL": 10.2, "Kr–C": 3.7, "Molière": 23.1}, "nuclear_stopping": {"S on Ta": {"energy_in_the_laboratory_eV": 1177, "eV_Å²": {"r²SCAN": 396.0, "ZBL": 436.0}}, "Ta on S": {"energy_in_the_laboratory_eV": 6644, "eV_Å²": {"r²SCAN": 2230.0, "ZBL": 2460.0}}}}, {"energy_eV": 3000, "area_Å²": {"r²SCAN": 0.677, "LDA": 0.676, "PBE0": 0.677, "ωB97M-V": 0.678, "Hartree–Fock": 0.678, "ZBL": 0.737, "Kr–C": 0.699, "Molière": 0.811}, "formulas'_errors_in_%_of_r²SCAN's_area": {"ZBL": 8.7, "Kr–C": 3.2, "Molière": 19.8}, "nuclear_stopping": {"S on Ta": {"energy_in_the_laboratory_eV": 3532, "eV_Å²": {"r²SCAN": 612.0, "ZBL": 665.0}}, "Ta on S": {"energy_in_the_laboratory_eV": 19932, "eV_Å²": {"r²SCAN": 3450.0, "ZBL": 3750.0}}}}]}, "electronic_states": {"about": "In r²SCAN. The screening is the energy as a share of the bare nuclei's repulsion. The spin is the excess of electrons with one spin over those with the other, or 2S. Where S² is well over S(S + 1), the determinant mixes several spin states, and its spin needn't be the true ground state's. Other methods' spins are given where their lowest configuration's differs. A dipole is positive if the second atom's end is. The next configuration's energy is over the lowest's, and is given only where one that was run lies within 1 eV. It has to differ in its numbers of σ, π, δ or φ electrons, or of doubly filled orbitals.", "values": [{"distance_Å": 0.25, "screening": 0.16, "electrons": "33 σ, 36 π, 16 δ, 4 φ", "spin": 1, "S²": 0.75, "highest_filled_level_eV": -5.42, "dipole_D": 1.83, "starts_tried": 6}, {"distance_Å": 0.3, "screening": 0.122, "electrons": "33 σ, 36 π, 16 δ, 4 φ", "spin": 1, "S²": 0.75, "highest_filled_level_eV": -3.68, "dipole_D": -0.1, "starts_tried": 6}, {"distance_Å": 0.35, "screening": 0.0954, "electrons": "32 σ, 37 π, 16 δ, 4 φ", "spin": 1, "S²": 0.76, "highest_filled_level_eV": -2.91, "dipole_D": -1.3, "next_configuration_eV": 0.18, "starts_tried": 7}, {"distance_Å": 0.4, "screening": 0.0756, "electrons": "33 σ, 36 π, 16 δ, 4 φ", "spin": 1, "S²": 0.76, "highest_filled_level_eV": -3.17, "dipole_D": -3.23, "starts_tried": 8}, {"distance_Å": 0.45, "screening": 0.0601, "electrons": "33 σ, 36 π, 16 δ, 4 φ", "spin": 1, "S²": 0.76, "highest_filled_level_eV": -4.09, "dipole_D": -0.46, "starts_tried": 8}, {"distance_Å": 0.5, "screening": 0.0479, "electrons": "33 σ, 36 π, 16 δ, 4 φ", "spin": 1, "S²": 0.75, "highest_filled_level_eV": -3.86, "dipole_D": -0.44, "starts_tried": 6}, {"distance_Å": 0.6, "screening": 0.0313, "electrons": "33 σ, 36 π, 16 δ, 4 φ", "spin": 1, "S²": 0.75, "highest_filled_level_eV": -3.79, "dipole_D": -0.46, "starts_tried": 6}, {"distance_Å": 0.7, "screening": 0.0215, "electrons": "33 σ, 36 π, 16 δ, 4 φ", "spin": 1, "S²": 0.75, "highest_filled_level_eV": -3.82, "dipole_D": -0.5, "starts_tried": 6}, {"distance_Å": 0.8, "screening": 0.0151, "electrons": "33 σ, 36 π, 16 δ, 4 φ", "spin": 1, "S²": 0.76, "highest_filled_level_eV": -3.96, "dipole_D": -0.14, "starts_tried": 11}, {"distance_Å": 0.9, "screening": 0.0106, "electrons": "33 σ, 36 π, 16 δ, 4 φ", "spin": 1, "S²": 0.75, "highest_filled_level_eV": -4.19, "dipole_D": 0.57, "starts_tried": 15}, {"distance_Å": 1.0, "screening": 0.00734, "electrons": "34 σ, 36 π, 15 δ, 4 φ", "spin": 1, "S²": 0.77, "highest_filled_level_eV": -4.1, "dipole_D": 0.62, "spin_in_other_methods": {"Hartree–Fock": 5}, "next_configuration_eV": 0.21, "starts_tried": 22}, {"distance_Å": 1.1, "screening": 0.00511, "electrons": "34 σ, 36 π, 15 δ, 4 φ", "spin": 1, "S²": 0.79, "highest_filled_level_eV": -3.66, "dipole_D": 0.83, "spin_in_other_methods": {"Hartree–Fock": 5}, "next_configuration_eV": 0.55, "starts_tried": 20}, {"distance_Å": 1.2, "screening": 0.00352, "electrons": "35 σ, 36 π, 14 δ, 4 φ", "spin": 3, "S²": 3.77, "highest_filled_level_eV": -4.17, "dipole_D": -1.12, "spin_in_other_methods": {"Hartree–Fock": 5}, "next_configuration_eV": 0.62, "starts_tried": 39}, {"distance_Å": 1.3, "screening": 0.00237, "electrons": "36 σ, 36 π, 13 δ, 4 φ", "spin": 1, "S²": 1.39, "highest_filled_level_eV": -4.29, "dipole_D": -0.54, "spin_in_other_methods": {"Hartree–Fock": 3}, "next_configuration_eV": 0.03, "starts_tried": 42}, {"distance_Å": 1.4, "screening": 0.00145, "electrons": "36 σ, 36 π, 13 δ, 4 φ", "spin": 1, "S²": 1.26, "highest_filled_level_eV": -4.21, "dipole_D": 0.36, "next_configuration_eV": 0.21, "starts_tried": 38}, {"distance_Å": 1.5, "screening": 0.000758, "electrons": "36 σ, 36 π, 13 δ, 4 φ", "spin": 1, "S²": 1.21, "highest_filled_level_eV": -4.05, "dipole_D": 0.95, "next_configuration_eV": 0.28, "starts_tried": 39}, {"distance_Å": 1.6, "screening": 0.000248, "electrons": "36 σ, 36 π, 13 δ, 4 φ", "spin": 1, "S²": 1.21, "highest_filled_level_eV": -4.04, "dipole_D": 1.4, "next_configuration_eV": 0.3, "starts_tried": 40}, {"distance_Å": 1.8, "screening": -0.000392, "electrons": "36 σ, 36 π, 13 δ, 4 φ", "spin": 1, "S²": 1.27, "highest_filled_level_eV": -4.25, "dipole_D": 2.18, "spin_in_other_methods": {"Hartree–Fock": 3}, "next_configuration_eV": 0.23, "starts_tried": 41}, {"distance_Å": 2.0, "screening": -0.000684, "electrons": "36 σ, 36 π, 13 δ, 4 φ", "spin": 1, "S²": 1.35, "highest_filled_level_eV": -4.57, "dipole_D": 3.04, "spin_in_other_methods": {"Hartree–Fock": 3}, "next_configuration_eV": 0.11, "starts_tried": 45}]}, "convergence_with_the_basis": [{"distance_Å": 0.4, "r²SCAN_eV": {"double_zeta": 3211.7, "triple_zeta": 3179.6, "quadruple_zeta": 3175.4}, "triple_over_quadruple_in_%": 0.1}, {"distance_Å": 0.8, "r²SCAN_eV": {"double_zeta": 323.1, "triple_zeta": 317.2, "quadruple_zeta": 316.1}, "triple_over_quadruple_in_%": 0.3}, {"distance_Å": 1.3, "r²SCAN_eV": {"double_zeta": 31.32, "triple_zeta": 30.64, "quadruple_zeta": 30.42}, "triple_over_quadruple_in_%": 0.7}, {"distance_Å": 1.6, "r²SCAN_eV": {"double_zeta": 2.821, "triple_zeta": 2.603, "quadruple_zeta": 2.546}, "triple_over_quadruple_in_%": 2.2}], "against_VASP": {"about": "How close VASP's PAW files can come. These are other runs than those above: r²SCAN without spin and with Fermi smearing of 0.3 eV, for the pair and its atoms, so that both codes treat spin and occupations alike. The values are free energies. VASP had its PBE-made files, a cubic box of 11 Å and the stated cutoff. Its error is against PySCF with all electrons, and includes those of its frozen cores, its overlapping spheres, its cutoff and its box, and that of PySCF's basis. The box's reached 3.5% in tests with Cs, at 3 eV. VASP's error is given as a percentage only where the all-electron repulsion is over 3 eV. A null is a run that didn't converge or finish, as VASP's may not where its spheres overlap far.", "values": [{"distance_Å": 0.9, "all_electrons_eV": 195.8, "VASP_eV": {"S and Ta at 400 eV": 92.0, "S and Ta_pv at 400 eV": 129.6, "S_h and Ta_sv_GW at 900 eV": 180.9}, "error_in_%": {"S and Ta at 400 eV": -53.0, "S and Ta_pv at 400 eV": -33.8, "S_h and Ta_sv_GW at 900 eV": -7.6}}, {"distance_Å": 1.0, "all_electrons_eV": 121.8, "VASP_eV": {"S and Ta at 400 eV": 66.92, "S and Ta_pv at 400 eV": 88.67, "S_h and Ta_sv_GW at 900 eV": 116.3}, "error_in_%": {"S and Ta at 400 eV": -45.1, "S and Ta_pv at 400 eV": -27.2, "S_h and Ta_sv_GW at 900 eV": -4.5}}, {"distance_Å": 1.1, "all_electrons_eV": 76.61, "VASP_eV": {"S and Ta at 400 eV": 48.81, "S and Ta_pv at 400 eV": 60.97, "S_h and Ta_sv_GW at 900 eV": 74.82}, "error_in_%": {"S and Ta at 400 eV": -36.3, "S and Ta_pv at 400 eV": -20.4, "S_h and Ta_sv_GW at 900 eV": -2.3}}, {"distance_Å": 1.2, "all_electrons_eV": 48.45, "VASP_eV": {"S and Ta at 400 eV": 35.41, "S and Ta_pv at 400 eV": 41.7, "S_h and Ta_sv_GW at 900 eV": 48.05}, "error_in_%": {"S and Ta at 400 eV": -26.9, "S and Ta_pv at 400 eV": -13.9, "S_h and Ta_sv_GW at 900 eV": -0.8}}, {"distance_Å": 1.3, "all_electrons_eV": 29.35, "VASP_eV": {"S and Ta at 400 eV": 24.39, "S and Ta_pv at 400 eV": 27.15, "S_h and Ta_sv_GW at 900 eV": 29.53}, "error_in_%": {"S and Ta at 400 eV": -16.9, "S and Ta_pv at 400 eV": -7.5, "S_h and Ta_sv_GW at 900 eV": 0.6}}, {"distance_Å": 1.4, "all_electrons_eV": 16.12, "VASP_eV": {"S and Ta at 400 eV": 14.87, "S and Ta_pv at 400 eV": 15.7, "S_h and Ta_sv_GW at 900 eV": 16.35}, "error_in_%": {"S and Ta at 400 eV": -7.8, "S and Ta_pv at 400 eV": -2.6, "S_h and Ta_sv_GW at 900 eV": 1.4}}, {"distance_Å": 1.5, "all_electrons_eV": 7.259, "VASP_eV": {"S and Ta at 400 eV": 7.195, "S and Ta_pv at 400 eV": 7.311, "S_h and Ta_sv_GW at 900 eV": 7.399}, "error_in_%": {"S and Ta at 400 eV": -0.9, "S and Ta_pv at 400 eV": 0.7, "S_h and Ta_sv_GW at 900 eV": 1.9}}, {"distance_Å": 1.6, "all_electrons_eV": 1.377, "VASP_eV": {"S and Ta at 400 eV": 1.525, "S and Ta_pv at 400 eV": 1.483, "S_h and Ta_sv_GW at 900 eV": 1.44}}, {"distance_Å": 1.8, "all_electrons_eV": -4.816, "VASP_eV": {"S and Ta at 400 eV": -4.758, "S and Ta_pv at 400 eV": -4.778, "S_h and Ta_sv_GW at 900 eV": -4.813}}, {"distance_Å": 2.0, "all_electrons_eV": -6.829, "VASP_eV": {"S and Ta at 400 eV": -6.806, "S and Ta_pv at 400 eV": -6.811, "S_h and Ta_sv_GW at 900 eV": -6.823}}, {"distance_Å": 2.2, "all_electrons_eV": -6.86, "VASP_eV": {"S and Ta at 400 eV": -6.818, "S and Ta_pv at 400 eV": -6.84, "S_h and Ta_sv_GW at 900 eV": -6.844}}]}, "notes_on_the_results": {"doubts": ["At 1.1 Å a coupled-cluster amplitude is over 0.25, so one determinant describes the pair poorly, and MP2 and CCSD(T) are less sure there."]}, "run_times": ["a free atom's levels in PySCF, in r²SCAN and then Hartree–Fock, to choose its frozen core, 2 runs (1 atoms): 3 to 37 s each on 16 vCPUs (AMD EPYC).", "all-electron runs of a free atom in PySCF: a search of its configurations in r²SCAN, and then LDA, PBE0, ωB97M-V, Hartree–Fock, MP2 and CCSD(T), 2 runs (1 atoms): 8 to 904 s each on 16 vCPUs (AMD EPYC, Intel Xeon).", "all-electron runs of the pair at each distance in PySCF: a search of its configurations in r²SCAN, and then LDA, PBE0, ωB97M-V, Hartree–Fock, MP2 and CCSD(T) (2 atoms): 5,755 s on 32 vCPUs (Intel Xeon).", "a search of the pair's configurations, in all-electron Hartree–Fock in PySCF (2 atoms): 3,049 s on 16 vCPUs (Intel Xeon).", "all-electron runs of a free atom in PySCF, from each high-spin filling of its s and d orbitals: r²SCAN, LDA, PBE0, ωB97M-V, Hartree–Fock, MP2 and CCSD(T) (1 atoms): 294 s on 16 vCPUs (AMD EPYC).", "all-electron r²SCAN single points without spin in PySCF, of the pair and its atoms (2 atoms): 155 s on 16 vCPUs (Intel Xeon)."]}